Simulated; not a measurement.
{"formula": "BaVSbO6", "space_group": "P-31c", "property": "electronic permittivity and Born charges", "method": {"name": "HSE06 perturbation theory, with the ions held, on the structure from r²SCAN", "program": "dft", "known_error": "In our tests of HSE06 on 19 crystals without moments, the electronic permittivity was typically 2% from the measured one, and at worst 35% too low."}, "notes": ["The indices and the reflectance, at normal incidence, hold well below the gap and above the vibrations, and the polarisability is by Clausius and Mossotti's relation. A single permittivity is a mean over directions, and the single index and the reflectance follow from the mean electronic permittivity. The principal indices are listed lowest first, and the birefringence is their spread.", "Tensors have x along a and y in the plane of a and b, and a Born tensor is that of the atom at its site's listed position, with a row for each direction of the field.", "The structure's stability wasn't tested in HSE06.", "The values leave out spin–orbit coupling.", "The remaining notes are on the crystal's structure and ground state.", "The gap in r²SCAN is typically 20 to 30% too narrow, by our tests."], "structure": {"cell": {"a": 5.197, "c": 11.428}, "sites": [["Ba", "2b", 0, 0, 0], ["V", "2c", "1/3", "2/3", 0.25], ["Sb", "2d", "2/3", "1/3", 0.25], ["O", "12i", 0.0142, 0.4034, 0.1543]], "relaxed_in": "r²SCAN", "starting_structure": "a calculated one from the Alexandria database"}, "values": {"electronic_permittivity": 4.01, "refractive_index": 2.0, "principal_refractive_indices": [1.794, 2.098, 2.098], "birefringence": 0.304, "reflectance_below_the_gap": 0.111, "electronic_polarisability_Å3_per_formula_unit": 16.0, "electronic_permittivity_tensor": [[4.4, 0, 0], [0, 4.4, 0], [0, 0, 3.22]], "born_charges_e": [{"site": "Ba", "mean": 2.94, "tensor": [[2.57, 0.18, 0], [-0.18, 2.57, 0], [0, 0, 3.69]]}, {"site": "V", "mean": 5.68, "tensor": [[6.55, 0, 0], [0, 6.55, 0], [0, 0, 3.96]]}, {"site": "Sb", "mean": 4.65, "tensor": [[6.05, 0, 0], [0, 6.05, 0], [0, 0, 1.87]]}, {"site": "O", "mean": -2.21, "tensor": [[-2.59, -0.97, -0.36], [-1.08, -2.47, -0.76], [-0.15, -0.71, -1.59]]}]}, "ground_state": {"method": "r²SCAN", "program": "dft", "energy_above_hull_meV_per_atom": 90, "magnetic_order": "none"}, "run_times": {"this_property": ["HSE06 single point (18 atoms, 32 k-points): 24 s on 16 vCPUs (Intel Xeon).", "HSE06 DFPT permittivity and Born charges with their ground state (18 atoms, 32 k-points, further k-points of its own for the field's response): 74 s on 32 vCPUs (Intel Xeon).", "Together these used 46 vCPU-minutes."]}}